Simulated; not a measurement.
{"property": "capture of carriers at a defect's level", "host": "bixbyite In₂O₃", "formula": "In2O3", "space_group": "Ia-3", "defect": "Ga on a site of In next to Mo on a site of In", "symbol": "Ga_In–Mo_In", "level": "(+2/+1)", "lies_on": "site 1 of In's 2 kinds (6 O at a mean 2.18 Å in the crystal) and site 2 of In's 2 kinds (6 O at a mean 2.19 Å in the crystal)", "series": ["Capture at the levels of Ga_In–Mo_In in bixbyite In₂O₃", "Capture at the (+2/+1) level of Ga_In in bixbyite In₂O₃, alone and with a neighbouring defect", "Capture at the (+2/+1) level of Mo_In in bixbyite In₂O₃, alone and with a neighbouring defect"], "method": "Every value is calculated by DFT, and not measured, in our plane-wave PAW DFT code. Each is under its method's name: the screened hybrid HSE06; DD-r²SCAN, which is r²SCAN with a share of 1/ε∞ = 0.232 of unscreened exact exchange; the middle-range hybrid HISS; or plain r²SCAN, whose gap is too narrow. The cell has 160 sites, on r²SCAN's lattice, with one mean-value k-point and smooth cutoffs centred on 510 eV (HSE06 and HISS) and 540 eV (DD-r²SCAN and r²SCAN). Each charge's start came from a search of many sites, shapes and spins in r²SCAN and HSE06, on an earlier build. HSE06 relaxed those starts. To find two states that a downhill path joins, one charge's structure is then given the other charge and relaxed. Each method relaxed both states at those spins, and followed each along the line through the minima, with closed shells kept unpolarised. Lower electronic states were searched for at both minima's structures, and not at the other points. The points take a looser SCF tolerance than the default, which moved a test's energy by under 0.2 meV. Where the carrier leaves its orbital on the defect, the difference of the two curves is extended as a straight line. Levels have Kumagai and Oba's correction (Phys. Rev. B 89, 195205), and count from that method's own band edges. The ions beyond the cell are added, as a second vibration that a point charge displaces, to the relaxation energies, Huang–Rhys factors, light, barriers and cross-sections. Cross-sections follow Alkauskas, Yan and Van de Walle (Phys. Rev. B 90, 075202), on each method's anharmonic curves. All take HSE06's electron–phonon coupling with the bands within 26 meV of the edge, uncorrected for the cell's charge, and a point charge's Sommerfeld factor at HSE06's harmonic mean mass. That analysis is by our own code. There is no spin–orbit coupling, dispersion term, vibrational entropy or narrowing of the gap by vibrations.", "lab_check": {"result": "This kind missed most of the marks that were set before it was compared with measurements. Only its levels passed. The figures are HSE06's, mostly for Si, Ge and GaN, and no gate oxide or silicon nitride was checked.", "levels": "Passed in HSE06 and DD-r²SCAN, and missed in the other two. 55 of 57 were found, and missed by 0.13 eV on average (10% of the gap), and by up to 0.67. DD-r²SCAN's missed by 0.13, HISS's by 0.18 and r²SCAN's by 0.28. Differences within a host missed by 0.14 eV, which is 90% of their mean size, though those over 0.2 eV had the right sign in 93% of pairs. The only three in oxides (Ga₂O₃ and ZnO) were all about 0.4 eV too shallow (34 to 71% of their depth). HSE06's gaps of GaN and AlN are 8% too narrow, and the other hybrids' 5 to 16% too wide. Oxides' gaps may be further off.", "relaxation_energies": "Missed. 20 were too large by 0.17 eV on average (53% of the measured mean), as an offset and not a factor, and the other hybrids' were larger still. In GaN about 0.07 eV of that comes from how the measured ones are defined. Changes within a host were good to 28%, and those over 0.1 eV had the right sign in 96% of pairs. Ten phonon energies were 37% too low, largely as they leave out the ions beyond the cell.", "light": "Missed. All 16 energies were too low, by 0.45 eV on average (17%; DD-r²SCAN's missed by 12% and HISS's by 11%) and by up to 1.3 in ZnO, though changes over 0.2 eV within a host all had the right sign. Ten widths in GaN were within 11% on average, but their order was unreliable.", "cross_sections": "Missed badly. 30 of 44 got a value. The 16 that release under three times their relaxation energy were off by a median factor of 10, and by up to 10⁵. The other 14 were off by a median factor of about 6,000, and by up to 10¹⁰ or more, nearly all too low, as were all 7 at attractive centres.", "barriers": "Missed. The cross-sections' own had a value for only 11, which missed by 0.02 eV on average, or as much as their size. Of the 16 classical barriers on the curves, 8 were under 0.1 eV, and the rest were 0.12 to 2.3 eV. So a high barrier or a small cross-section here doesn't show that the real capture is slow."}, "known_error": "A random sample, of 69 levels of 25 defects, was repeated in HSE06 in a cell about twice as large, at one k-point. In gaps over 2 eV the levels moved by 0.3% of the gap on average, the relaxation energies by 1.5% of their mean and the barriers by 5% of theirs. In narrower gaps those were 1.3%, 7% and 27%, the last mostly in a few cases. Cross-sections typically moved under twofold, but at worst by over 10⁵ (in Ge). By the later, fuller set of those repeats, about one in nine distances between the minima, and one in seven Huang–Rhys factors, moved by 10% or more. Searching 26 crossings in all coordinates changed their barriers by about 20% of their mean, and lowered 5 by over 0.1 eV. In a small cell, VASP's HSE06 repeated 172 sums of the two relaxation energies to 0.3% of their mean in the wider gaps, and to 0.5% in the narrower. In one more it ended in another electronic state, and was 55% higher. A barrier that rests on an extended curve is rough. Searching 61 defects again, with three times the random moves, found a lower state at 7 of their 183 stable charges (4%).", "definitions": "Q is the mass-weighted distance along the straight line from the higher charge's minimum (x = 0) to the lower's (x = 1). A charge's relaxation energy is its energy at the other's structure above its own minimum. Its phonon energy is from the cell's curvature along Q about that minimum, and its Huang–Rhys factor counts the phonons in its relaxation. A barrier on the curves is the least classical energy at which the two states meet, with the carrier at its band's edge. Tunnelling or a crossing off the line can make a real activation energy far lower, and a repulsive centre's field adds to it. Marcus's is (released − λ)²/4λ, for the mean relaxation energy λ, where the two are within twofold. A capture is inverted if it releases more than the final charge's relaxation energy. Light's energies are vertical ones, between the level and that band's edge. They're given where they lie in the gap and both charges keep the carrier on the defect, and don't show that it glows. A width is at half height, for a Gaussian. It takes one vibration along the line for all those in the cell, and so is narrower than they would give wherever soft and stiff ones both take part. A cross-section is for direct capture by many phonons alone, into one final structure, and is the coefficient over √(3kT/m), with the density-of-states mass. It leaves out capture through excited or hydrogen-like states, other vibrations, Auger capture and light, so a real one can be far larger. The carrier is taken to be in its band, though many oxides trap holes by themselves. A host's atom between the sites, with an empty site beside it, has sometimes just swung aside by about 1 Å, with its bonds whole. A small v is a vacancy.", "notes_with_values_in_HSE06_unless_they_name_another_method": ["In this host HSE06 traps a hole with no defect, about 0.12 eV from its band's edge. So a defect binds one only by as much as its level is deeper than that.", "Some of these results are doubtful; see the notes after them."], "band_gap_eV": {"HSE06": 2.6, "DD-r²SCAN": 3.52, "HISS": 3.55, "r²SCAN": 1.67}, "level_above_valence_band_eV": {"HSE06": 2.44, "DD-r²SCAN": 2.76, "HISS": 2.74, "r²SCAN": 1.81}, "distance_between_the_minima_u½Å": {"HSE06": 2.87, "DD-r²SCAN": 2.87, "HISS": 2.77, "r²SCAN": 2.78}, "longest_move_of_an_atom_Å": {"HSE06": 0.37, "DD-r²SCAN": 0.38, "HISS": 0.37, "r²SCAN": 0.36}, "part_of_each_relaxation_energy_from_ions_beyond_the_cell_eV": 0.22, "states": [{"charge": 2, "net_spin_μB": 1, "structure_in_HSE06": "One Mo lies on a 6-fold site of In, with 6 O at 1.81 to 2.22 Å. One Ga lies on a 6-fold site of In, with 5 O at 1.91 to 2.02 Å. Those two atoms are 3.53 Å apart.", "relaxation_energy_eV": {"HSE06": 1.11, "DD-r²SCAN": 1.18, "HISS": 1.26, "r²SCAN": 0.95}, "phonon_energy_meV": {"HSE06": 34, "DD-r²SCAN": 35, "HISS": 37, "r²SCAN": 32}, "Huang_Rhys_factor": {"HSE06": 30.0, "DD-r²SCAN": 31.0, "HISS": 31.0, "r²SCAN": 26.0}}, {"charge": 1, "net_spin_μB": 2, "structure_in_HSE06": "One Mo lies on a 6-fold site of In, with 6 O at 2.00 to 2.17 Å. One Ga lies on a 6-fold site of In, with 6 O at 2.00 to 2.24 Å. Those two atoms are 3.35 Å apart.", "relaxation_is_a_rough_one_from_an_extended_curve_in": "HSE06, DD-r²SCAN and r²SCAN", "relaxation_energy_eV": {"HSE06": 1.13, "DD-r²SCAN": 1.2, "HISS": 1.27, "r²SCAN": 0.89}, "phonon_energy_meV": {"HSE06": 31, "DD-r²SCAN": 31, "HISS": 33, "r²SCAN": 30}, "Huang_Rhys_factor": {"HSE06": 32.0, "DD-r²SCAN": 34.0, "HISS": 35.0, "r²SCAN": 25.0}}], "electron_capture": {"reaction": "Ga_In–Mo_In(+2) + e⁻ → Ga_In–Mo_In(+1)", "centre": "attractive", "energy_released_eV": {"HSE06": 0.16, "DD-r²SCAN": 0.76, "HISS": 0.81, "r²SCAN": -0.14}, "barrier_rests_on_an_extended_curve_in": "HSE06, DD-r²SCAN and r²SCAN", "barrier_on_the_curves_eV": {"DD-r²SCAN": 0.04, "HISS": 0.04}, "Marcus's_barrier_eV": {"HSE06": 0.2, "DD-r²SCAN": 0.04, "HISS": 0.04, "r²SCAN": 0.31}, "absorbed_light_that_frees_the_carrier_eV": {"HSE06": 1.27, "DD-r²SCAN": 1.94, "HISS": 2.07, "r²SCAN": 0.81}, "doubts_on_the_cross_section": "An attractive centre often captures much faster through its hydrogen-like states.", "direct_multiphonon_cross_section_at_300_K_cm²": {"HSE06": 9.1e-18, "DD-r²SCAN": 9.9e-15, "HISS": 9e-15, "r²SCAN": 9.2e-20}, "its_range_among_the_hybrids_in_decades": 3.0, "in_HSE06": {"coupling_eV_per_u½Å": 0.02, "coupling_taken_at": "Ga_In–Mo_In(+1)", "Sommerfeld_factor_at_300_K": 14.0, "coefficient_at_300_K_cm³_per_s": 2.3e-10, "cross_section_cm²": {"150 K": 1.1e-19, "450 K": 5.5e-17}, "its_activation_energy_near_300_K_eV": 0.14}}, "hole_capture": {"reaction": "Ga_In–Mo_In(+1) + h⁺ → Ga_In–Mo_In(+2)", "centre": "repulsive", "energy_released_eV": {"HSE06": 2.44, "DD-r²SCAN": 2.76, "HISS": 2.74, "r²SCAN": 1.81}, "barrier_rests_on_an_extended_curve_in": "HSE06, DD-r²SCAN, HISS and r²SCAN", "Marcus's_barrier_eV": {"HSE06": 0.39, "DD-r²SCAN": 0.52, "HISS": 0.43, "r²SCAN": 0.21}, "emitted_light_eV": {"HSE06": 1.33, "DD-r²SCAN": 1.58, "HISS": 1.48, "r²SCAN": 0.86}, "its_width_at_0_K_eV": {"HSE06": 0.42, "DD-r²SCAN": 0.45, "HISS": 0.48, "r²SCAN": 0.39}, "doubts_on_the_cross_section": "A point charge overstates the repulsion of so heavy or weakly screened a carrier.", "direct_multiphonon_cross_section_at_300_K_cm²": {"HSE06": "under 1e-24", "DD-r²SCAN": "under 1e-24", "HISS": "under 1e-24", "r²SCAN": 1.9e-24}, "in_HSE06": {"coupling_eV_per_u½Å": 0.015, "coupling_taken_at": "Ga_In–Mo_In(+1)", "Sommerfeld_factor_at_300_K": 3.1e-06}}, "agreement_between_methods": {"the_level_lies": {"in the gap's upper half": "HSE06, DD-r²SCAN and HISS", "outside the gap": "r²SCAN"}, "the_lower_barrier_on_the_curves_is": {"the electron's": "HSE06, DD-r²SCAN and HISS", "neither, within 0.05 eV or both too high": "r²SCAN"}, "the_electron's_capture_is": {"not inverted": "HSE06, DD-r²SCAN, HISS and r²SCAN"}, "the_hole's_capture_is": {"inverted": "HSE06, DD-r²SCAN, HISS and r²SCAN"}, "range_of_λ_among_the_hybrids_as_percent_of_its_mean": 12}, "atoms_in_HSE06": {"orbital_that_takes_the_carrier": "By Löwdin's projections at x = 0.5 and one k-point, which can make like atoms differ, it has 67% on Mo1 (mostly d), 8% on O1 (mostly p) and 6% on O2 (mostly p), and 1% on the half of the atoms that is furthest from the defect.", "bonds_and_near_distances_that_change_most_Å_from_+2_to_+1": ["O1–Ga1 2.737 → 2.240", "O1–Mo1 1.807 → 1.996", "In2–O2 2.404 → 2.272", "In1–O1 2.393 → 2.272", "O2–Mo1 1.910 → 2.020", "O3–Ga1 1.912 → 1.998"], "columns": "atom | place at x = 0, in Å from the defect's middle | move to x = 1, in Å | moments at x = 0 and 1, in μB | Bader charges likewise", "nearest_atoms": ["Mo1 | 1.20 0.10 -1.29 | -0.05 -0.01 0.03 | 0.82 1.62 | 2.65 2.33", "Ga1 | -1.20 -0.10 1.29 | 0.12 0.10 -0.06 | 0.00 0.01 | 1.99 2.00", "O1 | 0.74 1.31 -0.04 | -0.30 -0.04 0.21 | -0.01 0.03 | -1.15 -1.26", "O2 | 0.57 -1.12 -2.62 | -0.10 -0.04 -0.08 | 0.00 0.03 | -1.23 -1.27", "O3 | -2.44 -1.28 2.14 | 0.06 0.04 -0.04 | 0.00 0.00 | -1.32 -1.32", "O4 | 2.57 0.94 -2.37 | 0.03 0.04 0.02 | 0.04 0.05 | -1.25 -1.29", "O5 | 2.55 -0.86 -0.28 | 0.05 0.00 0.04 | 0.05 0.06 | -1.25 -1.29", "O6 | -2.21 0.92 -0.08 | -0.08 0.00 -0.02 | 0.00 0.00 | -1.31 -1.31", "O7 | 0.21 -0.81 2.54 | 0.04 0.00 0.00 | 0.00 0.00 | -1.31 -1.31", "O8 | -0.16 -1.17 -0.08 | 0.02 -0.04 -0.02 | 0.01 0.02 | -1.30 -1.30", "O9 | -1.89 1.35 2.52 | 0.01 0.03 -0.01 | 0.00 0.00 | -1.31 -1.31", "O10 | -0.06 1.43 -2.48 | 0.01 0.00 0.03 | 0.01 0.02 | -1.29 -1.29", "In1 | -1.06 2.58 -0.98 | 0.00 -0.01 0.03 | 0.01 0.01 | 1.98 1.97", "In2 | -1.08 0.11 -3.86 | 0.03 -0.03 0.02 | 0.01 0.02 | 1.98 1.97"]}, "curves_in_HSE06": {"columns": "x | Q in u½Å | the cell's energy in eV above its own minimum, of Ga_In–Mo_In(+2) | of Ga_In–Mo_In(+1). Brackets mark a point that the curve leaves out, as one charge's electrons are changing their state there or before it, and a dash one that wasn't obtained.", "points": ["-1.41 | -4.04 | 2.597 | (2.930)", "-1.05 | -3.01 | 1.409 | (1.747)", "-0.71 | -2.03 | 0.615 | (0.963)", "-0.37 | -1.05 | 0.159 | (0.514)", "0.00 | 0.00 | 0.000 | (0.363)", "0.25 | 0.72 | 0.066 | (0.432)", "0.50 | 1.43 | 0.253 | 0.225", "0.75 | 2.15 | 0.539 | 0.057", "1.00 | 2.87 | 0.888 | 0.000", "1.39 | 4.00 | (1.502) | 0.156", "1.75 | 5.03 | – | 0.661", "2.04 | 5.86 | – | 1.483", "2.29 | 6.58 | – | 2.696"]}, "host_crystal": {"primitive_cell_Å": ["5.0785 5.0785 5.0785", "5.0785 -5.0785 -5.0785", "-5.0785 5.0785 -5.0785"], "supercell_matrix": [[-1, 1, 0], [-1, -1, -2], [-1, -2, -1]], "nearest_image_Å": 14.4, "means_over_directions_in_r²SCAN": {"optical_permittivity": 4.31, "static_permittivity": 10.5, "mean_longitudinal_optical_phonon_meV": 70}, "masses_of_one_band_and_valley_in_HSE06": {"electron": {"density_of_states": 0.22, "harmonic_mean": 0.22}, "hole": {"density_of_states": 5.0, "harmonic_mean": 4.4}}}, "notes_on_the_results": {"notes_with_values_in_HSE06_unless_they_name_another_method": ["At the other charge's structure Ga_In–Mo_In(+1) has a lower electronic state than the one whose values are given: by 0.09 eV in HISS (net spin 2 μB).", "When the lowest Ga_In–Mo_In(+2) was given an electron, a carrier stayed spread over the cell as it relaxed.", "In r²SCAN the level lies outside the gap, so one of the two charges would give up its carrier to a band."]}, "run_times": ["HSE06 relaxation and search for lower electronic states in our DFT code, 4 runs (160 atoms): 42 to 56 s each on one H100.", "HSE06 in our DFT code: both charges' relaxations, the points of both curves, and the searches for lower electronic states (160 atoms): 361 s on one H100.", "HSE06 relaxation of the perfect supercell, and band edges in the primitive cell, in our DFT code (160 atoms): 18 s on one H200.", "HSE06 electron–phonon couplings with the band edges in our DFT code (160 atoms): 161 s on one H100.", "DD-r²SCAN in our DFT code: both charges' relaxations, the points of both curves, and the searches for lower electronic states (160 atoms): 476 s on one H100.", "DD-r²SCAN relaxation of the perfect supercell, and band edges in the primitive cell, in our DFT code (160 atoms): 17 s on one H100.", "HISS in our DFT code: both charges' relaxations, the points of both curves, and the searches for lower electronic states (160 atoms): 384 s on one H100.", "HISS relaxation of the perfect supercell, and band edges in the primitive cell, in our DFT code (160 atoms): 38 s on one H200.", "r²SCAN in our DFT code: both charges' relaxations, the points of both curves, and the searches for lower electronic states (160 atoms): 1,827 s on 32 vCPUs (AMD EPYC 9755).", "r²SCAN relaxation of the perfect supercell, and band edges in the primitive cell, in our DFT code (160 atoms): 28 s on 32 vCPUs (AMD EPYC)."]}